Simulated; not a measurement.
{"formula": "C12H10N2S2", "space_group": "P2_1", "property": "band gap under pressure", "method": {"name": "r²SCAN+rVV10, from cells of slightly less and more volume with the shape and atoms relaxed, at 0 K", "program": "dft", "known_error": "In our tests of r²SCAN on nine mostly stiff crystals without moments, the gap's dE/d ln V was on average 1.0 eV from the measured one and its dE/dP 7 meV per GPa, though a soft crystal's error per GPa can be many times that."}, "notes": ["Its molecules, chains or layers are only weakly bound to one another, so the modulus, and any slope per GPa, is rough.", "The remaining notes are on the crystal's structure and ground state.", "In a crystal of molecules, the gap in r²SCAN+rVV10 was typically 35 to 45% narrower than by G₀W₀ in our tests."], "caution": "Some of these results are doubtful; see the notes after them.", "structure": {"cell": {"a": 5.431, "b": 7.451, "c": 13.935, "beta": 97.55}, "sites": [["C", "2a", 0.0211, 0, 0.2273], ["C", "2a", 0.0527, 0.8991, 0.0452], ["C", "2a", 0.0927, 0.9795, 0.3311], ["C", "2a", 0.1242, 0.8527, 0.4964], ["C", "2a", 0.1741, 0.1082, 0.1662], ["C", "2a", 0.1984, 0.4056, 0.9184], ["C", "2a", 0.2095, 0.3973, 0.2656], ["C", "2a", 0.2876, 0.2761, 0.2011], ["C", "2a", 0.3069, 0.0302, 0.3893], ["C", "2a", 0.3247, 0.9579, 0.4837], ["C", "2a", 0.3561, 0.5542, 0.2754], ["C", "2a", 0.4545, 0.0504, 0.7807], ["H", "2a", 0.0322, 0.899, 0.9662], ["H", "2a", 0.0491, 0.375, 0.3026], ["H", "2a", 0.0887, 0.7807, 0.5605], ["H", "2a", 0.1517, 0.775, 0.0699], ["H", "2a", 0.3015, 0.5259, 0.9461], ["H", "2a", 0.3115, 0.2896, 0.9438], ["H", "2a", 0.3251, 0.6661, 0.3219], ["H", "2a", 0.3163, 0.1536, 0.786], ["H", "2a", 0.4491, 0.1125, 0.3641], ["H", "2a", 0.4789, 0.9816, 0.5397], ["N", "2a", 0.1624, 0.4066, 0.8134], ["N", "2a", 0.1993, 0.0546, 0.0803], ["S", "2a", 0.0861, 0.3403, 0.6059], ["S", "2a", 0.4586, 0.8583, 0.8474]], "relaxed_in": "r²SCAN+rVV10", "starting_structure": "a measured one from the Crystallography Open Database"}, "values": {"gap_slope_with_pressure_meV_per_GPa": -30.8, "gap_slope_with_log_volume_eV": 0.33, "least_direct_gap_slope_with_log_volume_eV": 0.65, "hydrostatic_bulk_modulus_GPa": 10.9}, "ground_state": {"method": "r²SCAN+rVV10", "program": "dft", "energy_above_hull_meV_per_atom": 268, "band_gap_eV": 2.51, "magnetic_order": "none"}, "notes_on_the_results": {"notes": ["With 2% less and more volume (steps of 0.02 in ln V), and the shape and atoms relaxed, the pressure changes by +0.23 and −0.20 GPa, which is a bulk modulus of 10.9 GPa. Each 1% of volume changes a by 0.42%, b by 0.13% and c by 0.47%, and the angles too.", "The r²SCAN+rVV10 gap changes by −8 meV when squeezed and by +5 meV when stretched, so dE/d ln V is 0.33 eV and dE/dP is −30.8 meV per GPa.", "The least direct gap changes by −13 meV when squeezed and by +13 meV when stretched, so its dE/d ln V is 0.65 eV and its dE/dP is −59.6 meV per GPa.", "A slope of under 1 eV in the volume is within the method's error, so even its sign is unsure."]}, "run_times": {"this_property": ["r²SCAN+rVV10 relaxation in a fixed cell, 7 runs (52 atoms, 72 k-points): from 42 s (1 step) to 2.7 min (10 steps) on 16 vCPUs (Intel Xeon), summing to 12 min.", "r²SCAN+rVV10 single point with band energies, 3 runs (52 atoms, 24 k-points): from 12 s (bands at 33 k-points) to 36 s (bands at 30 k-points) on 16 vCPUs, summing to 79 s.", "Together these used 3.6 vCPU-hours."]}}